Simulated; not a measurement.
{"material": "amorphous Ge₀.₆Al₀.₄O₁.₁N₀.₄₇ on Si", "family": "amorphous insulators on silicon, germanium and other cubic channels", "design": {"channel": "Si", "host": "Ge", "guest": "Al", "share": 0.4, "nitrogen": 0.3}, "what": "one periodic stack of amorphous Ge₀.₆Al₀.₄O₁.₁N₀.₄₇ and Si(001), with two interfaces", "formula": "Al22Ge33N30O70Si88", "method": "A stack is periodic, with two abrupt interfaces on Si(001), and has no native oxide, interlayer, hydrogen or fixed charge. The insulator has just enough extra anions to take the electrons of the faces' cut bonds. The insulator was melted and quenched between the faces by the learned potential PET-MAD, with every mass set to 25 u, under restraints that keep the channel whole, its back bonds free of anions, the anions apart and the film unpolarised. Then r²SCAN relaxed it for up to about eight steps at one k-point, with the channel's inner planes held, and lined up the two sides by the potentials at their atoms. The insulator's edges are medians over 6 cells of the glass alone, which PET-MAD quenched and r²SCAN relaxed. They are from PBE0 with 1/ε∞ of exact exchange, in one snapshot of PET-MAD's zero-point and 300 K vibrations. The channel's edges are HSE06's at r²SCAN's lattice, with the valence edge raised as spin–orbit coupling raises r²SCAN's. The code is our DFT code, but for the channel's lattice and spin–orbit shift and the glass's ε∞, which are VASP's.", "check_against_measurements": {"summary": "This method failed its check, against internal photoemission from one group on 12 channels and photoemission from seven groups on silicon. Between channels, a change in the insulator's conduction edge over the channel's valence edge was 0.68 eV off (root mean square), where 0.5 was allowed and predicting no change gives 0.70. A change of insulator was 0.69 eV off for electrons, against 0.64, and 0.87 for holes, against 0.92. Without silica, both were about twice as far off as predicting no change. Against internal photoemission, the conduction edges of insulators other than silica lay 0.5 eV too low on silicon, on average, and 0.5 eV too high on germanium. Barriers for holes were 0.7 eV too high on average, and Al₂O₃'s and HfO₂'s on silicon 0.9 to 2.3 eV too high. Nine of the alloy channels weren't compared, SiGe among them. The channel's gap, which the barrier for electrons subtracts, is unchecked, as are the density, the permittivity and the bonds.", "properties": {}}, "caveats": ["The potential feels no long-range field, and it sets where the ions near the interface end up, and so the interface's dipole. Melting eight pairs again in r²SCAN moved their mean barriers by up to 0.7 eV, and the standard errors leave that out.", "A stack has a gap if r²SCAN gives it over 0.3 eV at its one k-point. The others are averaged in, and the mean is unsound if they are the majority.", "By our own rule, a cell is partly crystallised if its cations' strongest Bragg peak is over half a perfect crystal's. Glassy ones have 0.15 to 0.4 of it, and some lie between.", "The hybrid's gaps of these glasses can miss those of real films by about 2 eV either way. Silica's is 9.9 eV against a measured 8.9 (Afanas'ev and Stesmans, 2000)."], "this_stack": {"electron_barrier_ev": null, "hole_barrier_ev": null, "r2scan_gap_at_one_k_point_ev": 0.054}, "mean_of_all_stacks": {"electron_barrier_ev": null, "hole_barrier_ev": null, "percent_with_a_gap": 40.0}, "partly_crystallised": false, "strongest_bragg_peak_of_the_cations": 0.18, "mean_atom_of_the_channel_faces": {"bonds_to_insulator_anions": 2.0, "bonds_to_insulator_cations": 0.125, "bonds_along_the_face": 0.0, "share_with_under_four_bonds": 0.062}, "largest_force_left_ev_angstrom": 0.042, "quench_ps": 14.7, "structure_from_learned_potential": {"lattice_angstrom": [[10.88, 0.0, 0.0], [0.0, 10.88, 0.0], [0.0, 0.0, 32.687]], "sites_fractional": [["Si", 0.0172, 0.0346, 0.4274], ["Si", 0.221, 0.2354, 0.4222], ["Si", 0.9848, 0.4696, 0.421], ["Si", 0.2937, 0.7639, 0.4135], ["Si", 0.4814, 0.9786, 0.4154], ["Si", 0.7776, 0.2633, 0.4148], ["Si", 0.552, 0.5288, 0.4209], ["Si", 0.7405, 0.7344, 0.4103], ["Si", 0.1201, 0.367, 0.375], ["Si", 0.3639, 0.1228, 0.3785], ["Si", 0.0951, 0.8664, 0.3871], ["Si", 0.3912, 0.6139, 0.3755], ["Si", 0.6298, 0.3748, 0.3759], ["Si", 0.8837, 0.1202, 0.3756], ["Si", 0.6232, 0.8745, 0.3721], ["Si", 0.8773, 0.6095, 0.3747], ["Si", 0.9989, 0.2479, 0.3322], ["Si", 0.2433, 0.99, 0.3377], ["Si", 0.9962, 0.7461, 0.3352], ["Si", 0.2479, 0.4983, 0.3352], ["Si", 0.4958, 0.2469, 0.336], ["Si", 0.7514, 0.0019, 0.3334], ["Si", 0.5001, 0.749, 0.3317], ["Si", 0.75, 0.4948, 0.3322], ["Si", 0.125, 0.125, 0.2912], ["Si", 0.375, 0.375, 0.2912], ["Si", 0.125, 0.625, 0.2912], ["Si", 0.375, 0.875, 0.2912], ["Si", 0.625, 0.125, 0.2912], ["Si", 0.875, 0.375, 0.2912], ["Si", 0.625, 0.625, 0.2912], ["Si", 0.875, 0.875, 0.2912], ["Si", 0.0, 0.0, 0.2496], ["Si", 0.25, 0.25, 0.2496], ["Si", 0.0, 0.5, 0.2496], ["Si", 0.25, 0.75, 0.2496], ["Si", 0.5, 0.0, 0.2496], ["Si", 0.75, 0.25, 0.2496], ["Si", 0.5, 0.5, 0.2496], ["Si", 0.75, 0.75, 0.2496], ["Si", 0.125, 0.375, 0.208], ["Si", 0.375, 0.125, 0.208], ["Si", 0.125, 0.875, 0.208], ["Si", 0.375, 0.625, 0.208], ["Si", 0.625, 0.375, 0.208], ["Si", 0.875, 0.125, 0.208], ["Si", 0.625, 0.875, 0.208], ["Si", 0.875, 0.625, 0.208], ["Si", 0.0, 0.25, 0.1664], ["Si", 0.25, 0.0, 0.1664], ["Si", 0.0, 0.75, 0.1664], ["Si", 0.25, 0.5, 0.1664], ["Si", 0.5, 0.25, 0.1664], ["Si", 0.75, 0.0, 0.1664], ["Si", 0.5, 0.75, 0.1664], ["Si", 0.75, 0.5, 0.1664], ["Si", 0.125, 0.125, 0.1248], ["Si", 0.375, 0.375, 0.1248], ["Si", 0.125, 0.625, 0.1248], ["Si", 0.375, 0.875, 0.1248], ["Si", 0.625, 0.125, 0.1248], ["Si", 0.875, 0.375, 0.1248], ["Si", 0.625, 0.625, 0.1248], ["Si", 0.875, 0.875, 0.1248], ["Si", 0.9958, 0.0011, 0.0812], ["Si", 0.252, 0.2529, 0.0846], ["Si", 0.9965, 0.5004, 0.0837], ["Si", 0.2457, 0.7564, 0.081], ["Si", 0.5052, 0.9927, 0.0825], ["Si", 0.7503, 0.2555, 0.0836], ["Si", 0.4892, 0.5075, 0.084], ["Si", 0.749, 0.7484, 0.0798], ["Si", 0.1316, 0.3851, 0.0443], ["Si", 0.3754, 0.1216, 0.0456], ["Si", 0.1055, 0.8639, 0.0371], ["Si", 0.3776, 0.6376, 0.0388], ["Si", 0.614, 0.378, 0.046], ["Si", 0.878, 0.1405, 0.04], ["Si", 0.6287, 0.8768, 0.0349], ["Si", 0.8674, 0.61, 0.0393], ["Si", 0.0364, 0.2448, 0.0006], ["Si", 0.2273, 0.0182, 0.007], ["Si", 0.9899, 0.7098, 0.99], ["Si", 0.2218, 0.5346, 0.0011], ["Si", 0.5219, 0.2252, 0.0053], ["Si", 0.7419, 0.0321, 0.998], ["Si", 0.5235, 0.7313, 0.9896], ["Si", 0.7142, 0.5022, 0.9979], ["O", 0.2473, 0.6021, 0.589], ["N", 0.3638, 0.7084, 0.7724], ["N", 0.0698, 0.516, 0.4628], ["O", 0.9877, 0.0465, 0.6345], ["Al", 0.1482, 0.5499, 0.922], ["Ge", 0.6092, 0.3692, 0.929], ["O", 0.7243, 0.4517, 0.5936], ["N", 0.1117, 0.1487, 0.4465], ["N", 0.1903, 0.3915, 0.8904], ["N", 0.1178, 0.8475, 0.7502], ["O", 0.1372, 0.3691, 0.8022], ["N", 0.8758, 0.473, 0.8144], ["Ge", 0.2264, 0.4646, 0.8367], ["N", 0.6323, 0.2377, 0.8936], ["O", 0.7136, 0.8176, 0.9039], ["O", 0.1008, 0.0747, 0.5539], ["O", 0.6327, 0.3993, 0.6676], ["N", 0.4815, 0.4518, 0.9053], ["Ge", 0.14, 0.6995, 0.563], ["O", 0.0791, 0.5419, 0.6468], ["O", 0.8911, 0.2015, 0.5234], ["Al", 0.7195, 0.4837, 0.7897], ["O", 0.1253, 0.2774, 0.5208], ["O", 0.4943, 0.6069, 0.6984], ["Ge", 0.4968, 0.1543, 0.8719], ["O", 0.856, 0.6858, 0.5946], ["Al", 0.3598, 0.5003, 0.57], ["N", 0.6445, 0.6414, 0.4341], ["O", 0.0388, 0.3107, 0.9558], ["O", 0.0083, 0.8702, 0.8849], ["Al", 0.0206, 0.9586, 0.5864], ["Ge", 0.8699, 0.8639, 0.485], ["O", 0.0528, 0.2999, 0.6024], ["O", 0.891, 0.7213, 0.8302], ["Ge", 0.8069, 0.0085, 0.827], ["O", 0.0811, 0.2176, 0.6818], ["Ge", 0.6943, 0.7084, 0.5922], ["Ge", 0.3802, 0.28, 0.623], ["O", 0.4742, 0.2939, 0.9638], ["N", 0.1446, 0.7611, 0.4276], ["N", 0.4398, 0.7412, 0.9433], ["O", 0.5416, 0.0454, 0.4539], ["Ge", 0.5438, 0.5236, 0.6543], ["O", 0.1129, 0.1167, 0.9045], ["Al", 0.6663, 0.4785, 0.5451], ["O", 0.0127, 0.5834, 0.8892], ["Ge", 0.3472, 0.7895, 0.8959], ["Al", 0.8694, 0.903, 0.9173], ["O", 0.8555, 0.6044, 0.6686], ["O", 0.8363, 0.7949, 0.7542], ["O", 0.9365, 0.0042, 0.7178], ["Al", 0.0354, 0.7189, 0.8519], ["Al", 0.8075, 0.1121, 0.5629], ["O", 0.7174, 0.9121, 0.495], ["Ge", 0.9591, 0.8992, 0.7583], ["O", 0.5294, 0.2452, 0.6017], ["O", 0.2944, 0.9895, 0.9643], ["O", 0.2897, 0.4771, 0.5179], ["O", 0.8735, 0.3445, 0.6654], ["Ge", 0.887, 0.4871, 0.8698], ["Al", 0.6712, 0.0658, 0.4829], ["O", 0.8815, 0.9731, 0.5619], ["N", 0.8944, 0.7555, 0.9514], ["O", 0.8768, 0.3632, 0.4394], ["Ge", 0.344, 0.318, 0.7242], ["Al", 0.8777, 0.6078, 0.5413], ["O", 0.7663, 0.1638, 0.8205], ["Ge", 0.2162, 0.1326, 0.6936], ["Ge", 0.2502, 0.8274, 0.7843], ["O", 0.2766, 0.3333, 0.4555], ["N", 0.9656, 0.9951, 0.475], ["O", 0.4995, 0.4814, 0.5435], ["Ge", 0.8626, 0.4827, 0.702], ["O", 0.5033, 0.4474, 0.4578], ["O", 0.6237, 0.1241, 0.9898], ["N", 0.6461, 0.0853, 0.5404], ["O", 0.9995, 0.8064, 0.6744], ["N", 0.3851, 0.4896, 0.8209], ["N", 0.2702, 0.6417, 0.8933], ["Al", 0.4738, 0.6447, 0.8137], ["N", 0.3445, 0.2356, 0.6749], ["Ge", 0.1722, 0.2187, 0.5703], ["Ge", 0.4765, 0.3545, 0.8056], ["O", 0.3464, 0.9579, 0.7865], ["N", 0.7354, 0.3939, 0.9619], ["Ge", 0.7575, 0.7497, 0.8008], ["Ge", 0.3597, 0.6206, 0.7259], ["O", 0.1735, 0.0873, 0.8281], ["Al", 0.1736, 0.4072, 0.4902], ["Al", 0.8069, 0.3198, 0.4987], ["Al", 0.2631, 0.0643, 0.9192], ["O", 0.6287, 0.3785, 0.8162], ["O", 0.5221, 0.0005, 0.8817], ["O", 0.4695, 0.7653, 0.8565], ["N", 0.2592, 0.1848, 0.7464], ["Al", 0.4221, 0.3984, 0.4991], ["O", 0.6581, 0.8633, 0.5875], ["O", 0.4209, 0.2473, 0.5197], ["N", 0.291, 0.4763, 0.9582], ["N", 0.2768, 0.4734, 0.7178], ["O", 0.584, 0.6533, 0.6257], ["O", 0.42, 0.4556, 0.6252], ["O", 0.8199, 0.9978, 0.9584], ["Al", 0.0353, 0.1308, 0.5036], ["O", 0.1587, 0.82, 0.8301], ["O", 0.2233, 0.69, 0.6945], ["N", 0.6402, 0.6337, 0.7999], ["O", 0.3634, 0.1873, 0.9062], ["O", 0.7612, 0.5597, 0.8947], ["N", 0.9399, 0.7246, 0.504], ["O", 0.477, 0.3497, 0.7509], ["N", 0.4256, 0.1994, 0.8228], ["Al", 0.9654, 0.6853, 0.6358], ["Al", 0.1186, 0.9638, 0.8574], ["O", 0.6601, 0.3216, 0.5254], ["Al", 0.5998, 0.869, 0.8664], ["N", 0.1068, 0.6141, 0.9748], ["O", 0.8128, 0.2018, 0.6108], ["O", 0.8435, 0.8225, 0.432], ["Ge", 0.5504, 0.2184, 0.5485], ["O", 0.2562, 0.3719, 0.5874], ["O", 0.8249, 0.4701, 0.5168], ["O", 0.738, 0.2024, 0.4599], ["Ge", 0.0209, 0.4783, 0.7883], ["Ge", 0.7567, 0.6799, 0.9326], ["Ge", 0.8718, 0.9431, 0.6708], ["N", 0.6449, 0.6333, 0.9743], ["O", 0.1314, 0.1297, 0.9958], ["N", 0.9102, 0.3172, 0.8837], ["O", 0.3814, 0.8706, 0.4311], ["O", 0.8361, 0.0439, 0.8813], ["O", 0.7554, 0.4574, 0.7385], ["O", 0.2932, 0.1539, 0.5986], ["N", 0.6926, 0.8942, 0.8206], ["Ge", 0.1357, 0.5337, 0.6983], ["Ge", 0.0784, 0.6821, 0.4751], ["O", 0.6995, 0.6432, 0.5425], ["O", 0.0347, 0.5557, 0.5625], ["N", 0.0092, 0.5024, 0.7318], ["Al", 0.3509, 0.3464, 0.9253], ["Al", 0.1224, 0.4686, 0.5995], ["Ge", 0.9672, 0.2157, 0.6418], ["Ge", 0.145, 0.8417, 0.6959], ["Ge", 0.2974, 0.1117, 0.7959], ["Al", 0.7374, 0.3436, 0.6304], ["O", 0.224, 0.9737, 0.6794], ["O", 0.1941, 0.7183, 0.5124], ["O", 0.953, 0.9781, 0.8056], ["O", 0.1168, 0.5894, 0.8184], ["Ge", 0.0642, 0.2748, 0.9027], ["N", 0.0748, 0.8011, 0.5988], ["Ge", 0.5752, 0.9099, 0.5421], ["Ge", 0.7846, 0.2093, 0.8726], ["Ge", 0.3986, 0.5787, 0.928], ["O", 0.2689, 0.9315, 0.8877]]}, "structure_after_r2scan": {"lattice_angstrom": [[10.88, 0.0, 0.0], [0.0, 10.88, 0.0], [0.0, 0.0, 32.687]], "sites_fractional": [["Si", 0.0182, 0.0408, 0.4259], ["Si", 0.222, 0.2415, 0.4214], ["Si", 0.984, 0.4759, 0.42], ["Si", 0.2972, 0.7673, 0.4149], ["Si", 0.4817, 0.9837, 0.4152], ["Si", 0.7769, 0.27, 0.414], ["Si", 0.5508, 0.5302, 0.4191], ["Si", 0.74, 0.739, 0.4099], ["Si", 0.1192, 0.3717, 0.3742], ["Si", 0.3642, 0.1269, 0.3779], ["Si", 0.0967, 0.873, 0.3862], ["Si", 0.3892, 0.617, 0.3758], ["Si", 0.629, 0.3767, 0.3748], ["Si", 0.882, 0.1244, 0.3756], ["Si", 0.6215, 0.8791, 0.3715], ["Si", 0.8797, 0.6133, 0.3736], ["Si", 0.999, 0.2495, 0.332], ["Si", 0.2442, 0.9919, 0.3374], ["Si", 0.9988, 0.7499, 0.3348], ["Si", 0.2487, 0.5004, 0.3348], ["Si", 0.4967, 0.2479, 0.3352], ["Si", 0.752, 0.0034, 0.3332], ["Si", 0.5001, 0.7497, 0.3319], ["Si", 0.751, 0.4968, 0.3321], ["Si", 0.125, 0.125, 0.2912], ["Si", 0.375, 0.375, 0.2912], ["Si", 0.125, 0.625, 0.2912], ["Si", 0.375, 0.875, 0.2912], ["Si", 0.625, 0.125, 0.2912], ["Si", 0.875, 0.375, 0.2912], ["Si", 0.625, 0.625, 0.2912], ["Si", 0.875, 0.875, 0.2912], ["Si", 0.0, 0.0, 0.2496], ["Si", 0.25, 0.25, 0.2496], ["Si", 0.0, 0.5, 0.2496], ["Si", 0.25, 0.75, 0.2496], ["Si", 0.5, 0.0, 0.2496], ["Si", 0.75, 0.25, 0.2496], ["Si", 0.5, 0.5, 0.2496], ["Si", 0.75, 0.75, 0.2496], ["Si", 0.125, 0.375, 0.208], ["Si", 0.375, 0.125, 0.208], ["Si", 0.125, 0.875, 0.208], ["Si", 0.375, 0.625, 0.208], ["Si", 0.625, 0.375, 0.208], ["Si", 0.875, 0.125, 0.208], ["Si", 0.625, 0.875, 0.208], ["Si", 0.875, 0.625, 0.208], ["Si", 0.0, 0.25, 0.1664], ["Si", 0.25, 0.0, 0.1664], ["Si", 0.0, 0.75, 0.1664], ["Si", 0.25, 0.5, 0.1664], ["Si", 0.5, 0.25, 0.1664], ["Si", 0.75, 0.0, 0.1664], ["Si", 0.5, 0.75, 0.1664], ["Si", 0.75, 0.5, 0.1664], ["Si", 0.125, 0.125, 0.1248], ["Si", 0.375, 0.375, 0.1248], ["Si", 0.125, 0.625, 0.1248], ["Si", 0.375, 0.875, 0.1248], ["Si", 0.625, 0.125, 0.1248], ["Si", 0.875, 0.375, 0.1248], ["Si", 0.625, 0.625, 0.1248], ["Si", 0.875, 0.875, 0.1248], ["Si", 0.9969, 0.0007, 0.0809], ["Si", 0.2522, 0.253, 0.0846], ["Si", 0.9978, 0.4995, 0.0834], ["Si", 0.2469, 0.7557, 0.0809], ["Si", 0.5061, 0.9928, 0.0824], ["Si", 0.7518, 0.2547, 0.0836], ["Si", 0.4905, 0.5068, 0.0838], ["Si", 0.7492, 0.7482, 0.0797], ["Si", 0.1337, 0.3849, 0.0434], ["Si", 0.3768, 0.1226, 0.0457], ["Si", 0.1075, 0.8635, 0.0364], ["Si", 0.3795, 0.6373, 0.0384], ["Si", 0.6156, 0.3772, 0.0459], ["Si", 0.881, 0.1411, 0.0396], ["Si", 0.6309, 0.8781, 0.0344], ["Si", 0.8694, 0.6108, 0.039], ["Si", 0.0404, 0.2436, 0.0], ["Si", 0.2308, 0.0181, 0.0071], ["Si", 0.9942, 0.7108, 0.9898], ["Si", 0.2252, 0.534, 0.0008], ["Si", 0.5247, 0.224, 0.0052], ["Si", 0.7453, 0.033, 0.998], ["Si", 0.5263, 0.7329, 0.9894], ["Si", 0.7167, 0.5035, 0.9979], ["O", 0.25, 0.6131, 0.5868], ["N", 0.3691, 0.7164, 0.7719], ["N", 0.0699, 0.5239, 0.4612], ["O", 0.9914, 0.0578, 0.6328], ["Al", 0.1532, 0.5512, 0.9217], ["Ge", 0.6121, 0.3697, 0.9291], ["O", 0.7303, 0.4641, 0.5919], ["N", 0.1127, 0.1548, 0.4451], ["N", 0.1948, 0.3941, 0.8896], ["N", 0.1236, 0.8555, 0.7492], ["O", 0.1471, 0.3789, 0.8012], ["N", 0.8837, 0.4791, 0.8132], ["Ge", 0.2341, 0.4748, 0.8369], ["N", 0.637, 0.2411, 0.8929], ["O", 0.7187, 0.8189, 0.9029], ["O", 0.103, 0.0842, 0.5522], ["O", 0.6358, 0.4095, 0.6654], ["N", 0.4853, 0.4509, 0.9043], ["Ge", 0.1414, 0.7098, 0.5613], ["O", 0.0853, 0.5524, 0.6454], ["O", 0.8926, 0.2103, 0.5218], ["Al", 0.7271, 0.4896, 0.7887], ["O", 0.1265, 0.2863, 0.5189], ["O", 0.4987, 0.6181, 0.6966], ["Ge", 0.5024, 0.1585, 0.8707], ["O", 0.8598, 0.6956, 0.5935], ["Al", 0.3619, 0.5108, 0.568], ["N", 0.6446, 0.6426, 0.4318], ["O", 0.0438, 0.3083, 0.9547], ["O", 0.0135, 0.874, 0.8844], ["Al", 0.0232, 0.9686, 0.5848], ["Ge", 0.8705, 0.8725, 0.4843], ["O", 0.0561, 0.3108, 0.601], ["O", 0.8981, 0.7278, 0.8284], ["Ge", 0.8108, 0.0141, 0.8263], ["O", 0.0835, 0.2266, 0.6807], ["Ge", 0.6987, 0.7179, 0.5914], ["Ge", 0.3801, 0.2911, 0.6216], ["O", 0.4785, 0.2938, 0.9634], ["N", 0.1471, 0.7706, 0.4271], ["N", 0.4451, 0.7407, 0.9421], ["O", 0.5427, 0.0524, 0.453], ["Ge", 0.5458, 0.5335, 0.6526], ["O", 0.1206, 0.1166, 0.9029], ["Al", 0.6679, 0.4886, 0.5437], ["O", 0.0193, 0.5876, 0.8881], ["Ge", 0.3529, 0.7901, 0.8953], ["Al", 0.8745, 0.9052, 0.9172], ["O", 0.8615, 0.615, 0.6675], ["O", 0.843, 0.8026, 0.7529], ["O", 0.9455, 0.0127, 0.7171], ["Al", 0.0406, 0.7259, 0.8513], ["Al", 0.8102, 0.1224, 0.5617], ["O", 0.7182, 0.9209, 0.4942], ["Ge", 0.9653, 0.9073, 0.7578], ["O", 0.5285, 0.2551, 0.6004], ["O", 0.3013, 0.9904, 0.9646], ["O", 0.2915, 0.4862, 0.5159], ["O", 0.879, 0.3566, 0.6641], ["Ge", 0.8941, 0.4911, 0.8689], ["Al", 0.6714, 0.0741, 0.4823], ["O", 0.8842, 0.9836, 0.5603], ["N", 0.899, 0.7571, 0.9508], ["O", 0.8757, 0.3715, 0.4378], ["Ge", 0.3474, 0.3277, 0.7234], ["Al", 0.8792, 0.6161, 0.5402], ["O", 0.7679, 0.1686, 0.8204], ["Ge", 0.2193, 0.1425, 0.6927], ["Ge", 0.2552, 0.8357, 0.7839], ["O", 0.2781, 0.3406, 0.4542], ["N", 0.966, 0.0027, 0.4736], ["O", 0.5013, 0.4904, 0.5417], ["Ge", 0.8695, 0.4939, 0.7013], ["O", 0.5079, 0.4473, 0.4565], ["O", 0.6269, 0.1247, 0.989], ["N", 0.6474, 0.0942, 0.5397], ["O", 0.0069, 0.815, 0.6729], ["N", 0.3927, 0.4971, 0.8198], ["N", 0.2761, 0.6412, 0.892], ["Al", 0.4809, 0.6513, 0.8126], ["N", 0.3445, 0.2482, 0.6736], ["Ge", 0.1741, 0.2286, 0.5684], ["Ge", 0.4829, 0.3611, 0.8047], ["O", 0.3516, 0.9659, 0.785], ["N", 0.7386, 0.3953, 0.9618], ["Ge", 0.7641, 0.756, 0.7995], ["Ge", 0.3658, 0.6301, 0.7252], ["O", 0.1777, 0.0915, 0.8266], ["Al", 0.1747, 0.416, 0.4886], ["Al", 0.8078, 0.3289, 0.4977], ["Al", 0.2707, 0.0648, 0.9195], ["O", 0.6361, 0.3833, 0.8144], ["O", 0.5278, 0.0045, 0.8802], ["O", 0.4747, 0.7694, 0.8556], ["N", 0.265, 0.1927, 0.7452], ["Al", 0.4222, 0.4048, 0.4974], ["O", 0.6643, 0.8733, 0.5873], ["O", 0.4221, 0.2552, 0.5187], ["N", 0.296, 0.4774, 0.9576], ["N", 0.2827, 0.484, 0.7165], ["O", 0.5852, 0.6628, 0.6237], ["O", 0.4213, 0.4666, 0.6237], ["O", 0.8223, 0.9997, 0.9578], ["Al", 0.0366, 0.1384, 0.5019], ["O", 0.1635, 0.8281, 0.8296], ["O", 0.2303, 0.7009, 0.6933], ["N", 0.6471, 0.6393, 0.7986], ["O", 0.3683, 0.1886, 0.9052], ["O", 0.7677, 0.5612, 0.8943], ["N", 0.9411, 0.7338, 0.5032], ["O", 0.4815, 0.3584, 0.7498], ["N", 0.4308, 0.2062, 0.8217], ["Al", 0.9703, 0.696, 0.6345], ["Al", 0.1252, 0.9713, 0.8582], ["O", 0.6628, 0.3304, 0.5253], ["Al", 0.6055, 0.8722, 0.8657], ["N", 0.111, 0.6146, 0.9745], ["O", 0.8163, 0.2141, 0.6094], ["O", 0.8424, 0.8257, 0.4318], ["Ge", 0.5515, 0.2277, 0.5476], ["O", 0.259, 0.3823, 0.5855], ["O", 0.8253, 0.4801, 0.5147], ["O", 0.7364, 0.2116, 0.4593], ["Ge", 0.0294, 0.4859, 0.7873], ["Ge", 0.761, 0.682, 0.9323], ["Ge", 0.8787, 0.9531, 0.6703], ["N", 0.648, 0.6342, 0.9739], ["O", 0.134, 0.1275, 0.9941], ["N", 0.9166, 0.3204, 0.8822], ["O", 0.3836, 0.8756, 0.4317], ["O", 0.8429, 0.0483, 0.8806], ["O", 0.7612, 0.4654, 0.7371], ["O", 0.2934, 0.1646, 0.5975], ["N", 0.6981, 0.8987, 0.8198], ["Ge", 0.1421, 0.5449, 0.6969], ["Ge", 0.0775, 0.6902, 0.4737], ["O", 0.7024, 0.6531, 0.5415], ["O", 0.0362, 0.5654, 0.5612], ["N", 0.0164, 0.5132, 0.7307], ["Al", 0.3556, 0.3467, 0.9252], ["Al", 0.1257, 0.479, 0.5979], ["Ge", 0.9711, 0.2267, 0.6405], ["Ge", 0.1508, 0.8518, 0.6951], ["Ge", 0.3018, 0.1194, 0.7949], ["Al", 0.7439, 0.3572, 0.6291], ["O", 0.2279, 0.984, 0.6779], ["O", 0.1942, 0.725, 0.5104], ["O", 0.9569, 0.9873, 0.8047], ["O", 0.1235, 0.598, 0.8176], ["Ge", 0.0705, 0.2764, 0.9014], ["N", 0.0776, 0.8115, 0.5971], ["Ge", 0.578, 0.9197, 0.5427], ["Ge", 0.79, 0.2129, 0.8725], ["Ge", 0.4041, 0.5784, 0.9272], ["O", 0.2755, 0.9328, 0.8877]]}, "definitions": "The barrier for holes is the channel's valence edge less the insulator's, and that for electrons is the insulator's conduction edge less the channel's. By our own rule, the glass's valence edge passes over one filled level for every 20 anions, which in oxides usually puts it 0.2 to 0.7 eV under the highest, and with nitrogen can put it further. Its conduction edge passes over up to as many empty levels that are spread over fewer than ten atoms.", "notes_on_the_results": {"why_null": "Most of this design's stacks have no gap, so charge can cross their interfaces and pin the line-up. The mean barriers are left null, as are those of each stack with no gap."}, "run_times": ["r²SCAN and HSE06 on the channel's crystal in our DFT code (8 atoms): 26 s on 16 vCPUs (Intel Xeon).", "melt, quench and vibrations of the glass with PET-MAD, 6 runs (123 atoms): 1,290 to 2,899 s each on 4 vCPUs (AMD EPYC, Intel Xeon).", "r²SCAN relaxation of the glass in our DFT code, 6 runs (123 atoms): 88 to 394 s each on 16 vCPUs (AMD EPYC, Intel Xeon).", "levels of the glass in our DFT code, once with HSE06 and twice with dielectric-dependent PBE0, 6 runs (123 atoms): 463 to 954 s each on 16 vCPUs (AMD EPYC, Intel Xeon).", "melt and quench of the insulator on the channel with PET-MAD, 10 runs (243 atoms): 631 to 1,514 s each on 16 vCPUs (AMD EPYC, Intel Xeon).", "r²SCAN relaxation of the stack in our DFT code, 10 runs (243 atoms): 106 to 282 s each on 16 vCPUs (AMD EPYC)."]}